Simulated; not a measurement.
{"formula": "Al8SbAs7", "space_group": "F-43m", "property": "point defect", "of": {"defect": "As vacancy", "site": ["As", "24g", 0.5004, 0.25, 0.25]}, "method": {"name": "HSE06 supercell at one k-point, with the atoms relaxed from where r²SCAN left them after a search in PBEsol, and corrected for its size, with r²SCAN's changes of energy in a larger supercell of 128 atoms", "program": "VASP 6.6.1, with our DFT code for the band gap and the permittivities, and pydefect 0.10.1 for the correction", "known_error": "Seven anion vacancies' levels were 0.5 eV from measured ones on average; those tests had no larger supercell and no relaxation in the hybrid."}, "notes": ["An element's sites are numbered in the order in which the structure lists them.", "The remaining notes are on the crystal's structure and ground state.", "The gap in r²SCAN is typically 20 to 30% too narrow, by our tests.", "With spin–orbit coupling a gap in r²SCAN is usually too narrow, so it needn't be nearer the real one than the gap without."], "structure": {"cell": {"a": 11.485}, "sites": [["Al", "16e", 0.13, 0.13, 0.13], ["Al", "16e", 0.6246, 0.6246, 0.6246], ["Sb", "4a", 0, 0, 0], ["As", "4b", 0.5, 0.5, 0.5], ["As", "24g", 0.5004, 0.25, 0.25]], "relaxed_in": "r²SCAN", "starting_structure": "an ordered model of a disordered alloy, made by putting other elements into a structure from the Materials Project or the Crystallography Open Database and relaxing it with the learned potential PET-OMat"}, "values": {"host_band_gap_eV": 1.69, "stable_charges": [1, -1], "further_charges_may_be_stable": true, "transition_levels": [{"charges": "+1/-1", "above_valence_band_eV": 1.1, "below_conduction_band_eV": 0.59}]}, "ground_state": {"method": "r²SCAN", "program": "our DFT code", "energy_above_hull_meV_per_atom": 20, "magnetic_order": "none"}, "notes_on_the_results": {"notes": ["Charges from +3 to −1 were calculated, in a supercell of 64 atoms whose images lie 11.5 Å apart. There, at one mean-value k-point, away from Γ, VASP relaxed 31 defect structures with PBEsol, and then, with r²SCAN, the best at each charge that the defect held. A relaxation stops, often at its first step in the second functional, once it is predicted to gain under 4 meV more in the first or 8 meV in the second, and that gain is counted. One that runs out of steps may have up to 50 meV left. The size correction (after Kumagai and Oba) uses a static permittivity of 10.5. Each of two sites of As had its own search through the charges. The numbers here are for the site As2, on which the defect costs least in r²SCAN, to within 0.1 eV, in mid-gap.", "VASP then relaxed the perfect cell and three of the defect's structures in HSE06, on the same lattice. The perfect cell's atoms moved by up to 0.01 Å, which gained 0.01 eV, and the defect's structures were given the same moves beforehand. The valence-band top is the perfect cell's highest level, moved by r²SCAN's step from its k-point to the true top. The gap of 1.69 eV is HSE06's by our DFT code on r²SCAN's structure, plus the 0.04 eV by which relaxing widened it at the cell's k-point. These values leave out spin–orbit coupling, which narrows the ground state's gap by 0.12 eV.", "With r²SCAN, VASP also relaxed the states that are stable or nearly so in a larger supercell, of 128 atoms whose images lie 16.2 Å apart, and corrected them likewise. That changed their energies by −0.04 eV at +1, −0.04 eV at 0 and −0.10 eV at −1. HSE06 wasn't run in that cell, and its energies at those charges are given the same changes.", "As the Fermi level rises through the gap, the defect's charge goes from +1 to −1. (+1/−1) lies 1.10 eV above the valence-band top and 0.59 eV below the conduction-band bottom. It takes more than one electron at once, but there the charge 0 lies 0.08 eV higher, so near that a negative U isn't shown.", "Counting from the valence-band top, the study from r²SCAN's energies, in HSE06's gap of 1.65 eV on r²SCAN's structure, has (+1/0) at 1.06 eV; (0/−1) at 1.06 eV.", "At a charge of +1, its 4 nearest Al (at first 2.46 to 2.49 Å away) move by up to 0.5 Å outwards and 0.4 Å inwards. At a charge of −1, its 4 nearest Al (at first 2.46 to 2.49 Å away) move about 0.3 Å inwards.", "The defect's own relaxation in HSE06 gained 0.01 eV at +1, 0.01 eV at 0 and 0.01 eV at −1.", "The following capture's numbers are only for information, and aren't settled, since one of its two states isn't counted as stable. At a charge of −1 the defect can capture a hole from the valence-band top, which frees 1.03 eV. The atoms then move, by 5.3 amu^½ Å in mass-weighted distance, and give 0.53 eV to phonons, so the emission peaks at 0.50 eV. Of that relaxation, 0.03 eV is the correction for the cell's size, mostly for the ions' polarisation beyond it. The motion and its forces are only those within the cell. By the forces that set off that motion, the phonons' mean energy is 21 meV, and so the Huang–Rhys factor is 25. That makes the band 0.25 eV wide at half its height in the cold, and 0.40 eV at 300 K. The two states' parabolas cross 0.12 eV up, which is the classical barrier to capture without light. Any error in HSE06's gap passes into these energies. This capture is at the level (0/−1), 1.03 eV above the valence-band top and 0.67 eV below the conduction-band bottom. That isn't among the levels above, since the state at a charge of 0 misses being stable by 0.08 eV where it comes nearest. In that state, with one unpaired electron and 45% of the atoms' spin on three Al, its 4 nearest Al (at first 2.46 to 2.49 Å away) move by up to 0.1 Å outwards and 0.4 Å inwards.", "The levels on the other site are only for information, and are from r²SCAN's energies in the first supercell, counted from HSE06's valence-band top. On As1 it costs 0.49 eV more in mid-gap, and has (+1/0) at 1.09 eV; (0/−1) at 1.18 eV."]}, "run_times": {"this_property": ["Our DFT code, r²SCAN single point (16 atoms, 3×3×3 k-mesh): 7 s on 4 vCPUs (AMD EPYC).", "Our DFT code, HSE06 single point (16 atoms, 4×4×4 k-mesh): 30 s on 16 vCPUs (AMD EPYC).", "Our DFT code, r²SCAN single point with band energies (16 atoms, 4×4×4 k-mesh, bands at 4 k-points): 11 s on 4 vCPUs (AMD EPYC).", "Our DFT code, r²SCAN DFPT Γ-point phonons, permittivity and Born charges with their ground state (16 atoms, 4×4×4 k-mesh, 4×4×4 k-mesh for the density and further k-points of its own for the field's response): 36 s on 16 vCPUs (AMD EPYC).", "pydefect, finite-size charge corrections, 36 runs: 2 to 3 s each on 4 vCPUs, summing to 74 s.", "Its runs, timed or not, include those on the perfect crystal, and the semilocal search for the defect's structures."]}}